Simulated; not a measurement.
{"formula": "Ba2CoO4", "space_group": "P2_1/c", "property": "Bader charges", "method": {"name": "r²SCAN+U (U = 2.3 eV on Co), with Bader's analysis of the density", "program": "our DFT code", "known_error": "In our tests on over 100 crystals, our DFT code's and VASP's mean charges of an element differed by 0.01 e in the median, and by about 0.3 e at most, in perchlorates, where our DFT code's match a calculation with all the electrons."}, "notes": ["Sites are numbered by element in the order of the structure's list, and are given only where an element's atoms differ by 0.05 e or more.", "A Bader charge is not an oxidation state: in a salt it's usually smaller, and in an alloy it also counts how the atoms share the space.", "Our own script averages the atoms' charges, and gives any maximum of the density on a bond between two like atoms of a non-metal or metalloid to those atoms.", "The remaining notes are on the crystal's structure and ground state.", "In our tests on oxides, the gap in r²SCAN with a U missed measured ones by 0.5 eV on average, and was about as often too wide as too narrow.", "r²SCAN+U can choose the wrong magnetic order, or give one to a crystal that really has none."], "structure": {"cell": {"a": 5.993, "b": 7.627, "c": 11.764, "beta": 117.89}, "sites": [["Ba", "4e", 0.0395, 0.0039, 0.3085], ["Ba", "4e", 0.3195, 0.1518, 0.0802], ["Co", "4e", 0.3369, 0.7233, 0.0813], ["O", "4e", 0.1382, 0.6729, 0.6379], ["O", "4e", 0.2348, 0.683, 0.4233], ["O", "4e", 0.2964, 0.0076, 0.5754], ["O", "4e", 0.3397, 0.2198, 0.821]], "relaxed_in": "r²SCAN+U (U = 2.3 eV on Co)", "starting_structure": "a calculated one from the Materials Project"}, "values": {"mean_charges_e": {"Ba": 1.6, "Co": 1.66, "O": -1.21}, "charges_of_unlike_sites_e": {"O1": -1.22, "O2": -1.23, "O3": -1.18, "O4": -1.21}, "mean_basin_volumes_Å3": {"Ba": 23.7, "Co": 8.8, "O": 15.7}}, "ground_state": {"method": "r²SCAN+U", "program": "our DFT code", "energy_above_hull_meV_per_atom": 0, "magnetic_order": "antiferromagnetic"}, "run_times": {"this_property": ["Our DFT code, r²SCAN+U single point with Bader charges (56 atoms, 48 k-points, spin-polarised): 1.9 min on 16 vCPUs (AMD EPYC)."]}}